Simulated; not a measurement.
{"formula": "HfCoBi", "space_group": "F-43m", "property": "effective masses", "method": {"name": "r²SCAN without spin–orbit coupling or phonons, as the bare bands' conductivity masses, averaged over each edge's carriers at 300 K", "program": "The DFT code and BoltzTraP2 26.3.1", "known_error": "We have no test on the edges of a gap that may lie between d levels, whose masses depend strongly on the functional."}, "notes": ["The distance to the next band is the least at one k-point, among the states within 0.1 eV of the edge.", "Spin–orbit coupling on its heavy atoms can change the masses markedly.", "Spin–orbit coupling splits a degenerate valence top, and in our tests on nine cubic crystals made the holes' density-of-states mass 1.8 times lighter."], "caution": "The crystal's structure or ground state is in some doubt; see the notes after the results.", "values": {"electron_mass_mₑ": 1.2, "electron_density_of_states_mass_mₑ": 3.7, "effective_density_of_conduction_states_at_300_K_per_cm3": 1.8e+20, "conduction_bottom_at": "X", "distance_to_the_next_conduction_band_eV": 1.2, "hole_mass_mₑ": 0.69, "hole_density_of_states_mass_mₑ": 2.2, "effective_density_of_valence_states_at_300_K_per_cm3": 8e+19, "valence_top_at": "Γ", "distance_to_the_next_valence_band_eV": 0.0}, "structure": {"cell": {"a": 6.151}, "sites": [["Hf", "4a", 0, 0, 0], ["Co", "4c", 0.25, 0.25, 0.25], ["Bi", "4b", 0.5, 0.5, 0.5]], "relaxed_in": "r²SCAN", "starting_structure": "a calculated one, made by putting other elements into a structure from the Materials Project or the Crystallography Open Database and relaxing it with the learned potential PET-OMat"}, "ground_state": {"method": "r²SCAN", "program": "dft", "energy_above_hull_meV_per_atom": 0, "magnetic_order": "none"}, "notes_on_the_results": {"notes": ["Three bands meet at the valence top.", "The remaining notes are on the crystal's structure and ground state.", "Spin–orbit coupling narrows the gap in r²SCAN little, if at all. In our tests on such compounds of Pb, Bi or Po, that gap was typically 20 to 30% narrower than HSE06's, which may itself be too wide."]}, "run_times": {"this_property": ["r²SCAN single point with band energies, 7 runs (3 atoms, 6×6×6 k-mesh): from 6 s (bands at 45 k-points) to 12 s (bands at 320 k-points) on 4 vCPUs (AMD EPYC), summing to 58 s.", "BoltzTraP2, band interpolation and Boltzmann transport (3 atoms, 4 bands, 646 irreducible k-points): 65 s on 4 vCPUs (Intel Xeon).", "Together these used 8.2 vCPU-minutes."]}}